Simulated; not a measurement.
{"formula": "Ba3SrMg2", "space_group": "P4mm", "property": "plasma frequency and Fermi velocity", "method": {"name": "r²SCAN", "program": "The DFT code and BoltzTraP2 26.3.1", "known_error": "In our tests on 28 metals, its plasma frequencies missed the measured ones by 13% in the median and were mostly too high, most of all in the magnets Fe and FeSn, at 1.7 and 2.6 times the measured."}, "notes": ["BoltzTraP2 interpolated the bands from 264 irreducible k-points. The sums over the Fermi surface are at 300 K, without spin–orbit coupling. The plasma frequency is Drude's, unscreened. All electrons are taken to have one mean free path λ, which isn't calculated. Correlations that make electrons heavier are left out.", "These are the figures of the magnetic order that is given, and can change much with that order."], "caution": "The crystal's structure or ground state is in some doubt; see the notes after the results.", "values": {"plasma_frequency_eV": 2.48, "rms_fermi_velocity_1e5_m_per_s": 3.95, "resistivity_times_mean_free_path_1e-16_ohm_m2": 32.6, "lowest_plasma_frequency_eV": 1.01, "highest_plasma_frequency_eV": 2.95, "resistivity_times_mean_free_path_along_best_axis_1e-16_ohm_m2": 23.3, "resistivity_times_mean_free_path_along_worst_axis_1e-16_ohm_m2": 166}, "structure": {"cell": {"a": 4.36, "c": 15.451}, "sites": [["Ba", "1a", 0, 0, 0], ["Ba", "1a", 0, 0, 0.2767], ["Ba", "1b", 0.5, 0.5, 0.5132], ["Sr", "1b", 0.5, 0.5, 0.7831], ["Mg", "1a", 0, 0, 0.6564], ["Mg", "1b", 0.5, 0.5, 0.1385]], "relaxed_in": "r²SCAN", "starting_structure": "a calculated one from the Open Quantum Materials Database"}, "ground_state": {"method": "r²SCAN", "program": "dft", "energy_above_hull_meV_per_atom": 22, "magnetic_order": "antiferromagnetic"}, "notes_on_the_results": {"notes": ["The plasma frequency is 2.95 eV in the ab plane and 1.01 along c, with a root mean square of 2.48. On their own k-mesh, these sums have 0.74 states per eV and atom at the Fermi level.", "The resistivity times λ is 23.3 × 10⁻¹⁶ Ω m² in the ab plane and 166 along c, with a harmonic mean of 32.6.", "The remaining notes are on the crystal's structure and ground state.", "Only some starts reach its moments, and DFT often gives such a metal moments that the real one lacks, so this one's may not be real."]}, "run_times": {"this_property": ["r²SCAN single point with band energies, 7 runs (12 atoms, 144 k-points, spin-polarised): from 53 s (bands at 25 k-points) to 2.4 min (bands at 320 k-points) on 16 vCPUs (AMD EPYC), summing to 11 min.", "BoltzTraP2, band interpolation and Boltzmann transport, 4 runs (12 atoms): from 4 s (18 bands, 25 irreducible k-points) to 6 s (20 bands, 264 irreducible k-points) on 4 vCPUs (AMD EPYC), summing to 19 s.", "Together these used 3.0 vCPU-hours."]}}